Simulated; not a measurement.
{"title": "GeH₄(g) → GeH₃* + H*, at the two atoms of one dimer (bare Si and bare Si) on Si(001)-2×1, with one Sb atom just under the site", "sort": "dissociative adsorption", "process": "epitaxy on Si from the vapour, or its doping, pretreatment or contamination", "equation": "GeH₄(g) → GeH₃* + H*", "surface": "Si(001)-2×1, with one Sb atom just under the site: rows of dimers, eight to a cell. It is clean. The site is the two atoms of one dimer (Si and Si), which are bare. In the equation, * marks a group on the surface.", "molecules": ["germane"], "series": [{"series": "dissociative adsorption, as a guest atom changes (reaction: GeH₄(g) → GeH₃* + H*; crystal: Si; face: (001)-2×1; cover of the other sites: none; at the two atoms of one dimer (bare Si and bare Si))", "what_changes": "a guest atom", "here": "with one Sb atom just under the site"}, {"series": "dissociative adsorption, as the reaction changes (crystal: Si; face: (001)-2×1; cover of the other sites: none; a guest atom: with one Sb atom just under the site; at the two atoms of one dimer (bare Si and bare Si))", "what_changes": "the reaction", "here": "GeH₄(g) → GeH₃* + H*"}], "method": {"slab": "The slab has 7 atomic layers, and was built at the bulk's r²SCAN+rVV10 lattice constants. Its lowest two layers are held, as is the underside's ending of H. The top's reconstruction and cover were chosen, and weren't tested against others. For this record DFT relaxed all but the 64 held atoms of the slab's 144 (Si₁₁₁SbH₃₂), in a periodic cell of 15.37 by 15.37 Å at 90° (2.36 nm²) that is 25 Å high.", "dft": "Plane-wave PAW DFT in our DFT code, with a cutoff of 510 eV (around which the plane waves fade out), the single k-point (0.25, 0.25), Gaussian smearing of 0.02 eV and a dipole correction. Each gas is one molecule in a box, at the same cutoff. Structures were converged on r²SCAN+rVV10's own forces, to 0.03 eV/Å unless a doubt says otherwise, by our optimiser, in which a learned potential only chooses the next point. Each energy is then a single point with a search for lower electronic states, magnetic ones included. The values in HSE06-D3(BJ), rev-vdW-DF2 and RPBE are such single points on r²SCAN+rVV10's structures, and not those methods' own minima or saddles. RPBE has no dispersion term, so can put a state that dispersion binds, as it does a large adsorbed molecule, far too high.", "search": "Paths were searched with the potential PET-MAD (PET-MAD-S 1.6, learned from r²SCAN without spin), with D3(BJ) added. From 2 choices of reacting atoms it relaxed 196 poses with the bonds half made, tried to climb from 12 of them to saddles, and drove the bonds from 20 other starts, and found 18 paths, repeats included. Some of those tries were on this slab with its other bare atoms of group IV capped by H, since the potential can let them catch the fragments. A saddle from there was only a first guess on the bare slab. One of the lowest paths was then tried in DFT. Each saddle has a negative curvature in DFT, and was followed down on both sides. A lower path, or another reaction altogether, may exist. Any barrier between the gas and the path's start wasn't searched for in DFT. For the product, DFT also began from a like step's form, with this step's elements put in and relaxed on a learned potential.", "zero_point_terms": "They are harmonic, from the vibrations of 11 atoms at and around the reacting bonds, with all the others held. Each is for r²SCAN+rVV10's own states, and needn't suit a method whose value is between others.", "warnings": "The optimiser's points go through the program's interface for dynamics, which can warn of a trajectory's energy whenever the search jumps to an unrelated structure. A real change of electronic state at a given structure shows against its single point, and is then listed as a doubt."}, "known_errors": ["This sort of step missed our check against measurements. Against 3 measured activation energies of hydrides' and HCl's sticking on Si(001) and Ge(001), with zero-point terms added and the lowest of our mechanisms for each, r²SCAN+rVV10 was off by 0.33 eV on average (98% of their mean size), and too low in each. On the same structures the error was 0.26 eV (77%) in HSE06-D3(BJ), 0.21 eV (62%) in rev-vdW-DF2, 0.19 eV (57%) in RPBE. An apparent activation energy of sticking is only a rough measure of the saddle's energy from the gas.", "In 94 random steps of this kind, a second search with two to four times the tries found a path more than 0.1 eV lower, or one with no barrier, in 6, where barriers averaged 1.0 eV. Six slower ones hadn't ended, and neither search can find a mechanism that wasn't among its routes.", "On our structures, mostly of non-metals, VASP's single points repeated 133 of r²SCAN+rVV10's barriers to 0.008 eV on average (1% of their mean size), and 159 reaction energies to 0.012 eV (1%). A finer k-mesh moved such values by under 0.01 eV on average (under 1%), and by 0.17 eV at most.", "Energies are electronic ones, extrapolated to no smearing, with no zero-point, thermal or entropy terms and no spin–orbit coupling. They hold for this slab and coverage, and the slab's size wasn't varied for this case."], "doubts": ["Some of these results are doubtful; see the notes after them."], "reacting_bonds": {"site_and_mechanism": "GeH₃ goes to a surface Si atom and H to the other", "bonds_to_form": ["Ge145–Si11", "H146–Si12"], "bonds_to_break": ["Ge145–H146"]}, "outcome": "One saddle was found on the path.", "values": [{"quantity": "barrier", "definition": "The energy of the saddle less that of intermediate 1.", "eV": {"r²SCAN+rVV10": 0.4, "HSE06-D3(BJ)": 0.41, "rev-vdW-DF2": 0.42, "RPBE": 0.41}, "agreement": "The slab's 3 methods with dispersion span 0.02 eV, or 5% of r²SCAN+rVV10's value.", "zero_point_term_to_add_eV": {"r²SCAN+rVV10": -0.03}}, {"quantity": "saddle's energy from the gas", "definition": "The energy of the saddle less that of the reactants apart. It's negative where the saddle lies below the gas's level.", "eV": {"r²SCAN+rVV10": -0.07, "HSE06-D3(BJ)": -0.18, "rev-vdW-DF2": 0.07, "RPBE": 0.39}, "agreement": "The slab's 3 methods with dispersion disagree on the sign, and span 0.25 eV. RPBE, without dispersion, has the opposite sign to r²SCAN+rVV10.", "zero_point_term_to_add_eV": {"r²SCAN+rVV10": 0.0}}, {"quantity": "reverse barrier", "definition": "The energy of the saddle less that of the path's end.", "eV": {"r²SCAN+rVV10": 2.17, "HSE06-D3(BJ)": 2.14, "rev-vdW-DF2": 2.01, "RPBE": 2.0}, "agreement": "The slab's 3 methods with dispersion span 0.16 eV, or 7% of r²SCAN+rVV10's value.", "zero_point_term_to_add_eV": {"r²SCAN+rVV10": -0.05}}, {"quantity": "adsorption energy", "definition": "The energy of intermediate 1 less that of the reactants apart. It's negative where the gas binds, before it reacts. Only places near the reacting sites were searched.", "eV": {"r²SCAN+rVV10": -0.47, "HSE06-D3(BJ)": -0.59, "rev-vdW-DF2": -0.35, "RPBE": -0.01}, "agreement": "The slab's 3 methods with dispersion agree on the sign, and span 0.24 eV, or 51% of r²SCAN+rVV10's value.", "zero_point_term_to_add_eV": {"r²SCAN+rVV10": 0.03}}, {"quantity": "reaction energy", "definition": "The energy of the path's end less that of the reactants apart. It's negative where the step releases energy. The product is the minimum in which this path ends, and may not be the lowest.", "eV": {"r²SCAN+rVV10": -2.24, "HSE06-D3(BJ)": -2.32, "rev-vdW-DF2": -1.94, "RPBE": -1.61}, "agreement": "The slab's 3 methods with dispersion agree on the sign, and span 0.38 eV, or 17% of r²SCAN+rVV10's value. RPBE, without dispersion, has the same sign as r²SCAN+rVV10.", "zero_point_term_to_add_eV": {"r²SCAN+rVV10": 0.06}}, {"quantity": "reaction energy to the lowest product found", "definition": "The same equation's energy, to the lowest product found, which DFT relaxed from a form that this or a like step had reached. This case's series take this value. Its route or site, before it relaxed: GeH₃ goes to a surface Si atom and H to the other. In it Si11 is bonded to H146, Si27, Si12 and Sb23; Si12 is bonded to Si28, Si24, Ge145 and Si11; Ge145 is bonded to H148, H149, H147 and Si12; H146 is bonded to Si11.", "eV": {"r²SCAN+rVV10": -2.47, "HSE06-D3(BJ)": -2.57, "rev-vdW-DF2": -2.17, "RPBE": -1.82}, "agreement": "The slab's 3 methods with dispersion agree on the sign, and span 0.40 eV, or 16% of r²SCAN+rVV10's value. RPBE, without dispersion, has the same sign as r²SCAN+rVV10."}], "rate_constants": {"about": "log₁₀ of rates in s⁻¹ over one saddle at one site, by harmonic transition-state theory. Each takes its method's energies, and r²SCAN+rVV10's quantum vibrations of the atoms that the zero-point terms cover, with those under 50 cm⁻¹ raised to that. The spread is that of the methods with dispersion. It isn't the whole error, since tunnelling, other paths, anharmonic motion and the other atoms' entropy are left out. None is given where a barrier is too low for the theory, or from a molecule that the method binds by under 3kT. They haven't been checked against measurements, and aren't rates of growth or etching.", "tables": [{"of": "From the gas over the saddle. It's for a free site and an ideal gas at 1 Torr, and holds while adsorbed molecules mostly desorb again. None is given where they would mostly fill the site.", "rates": [{"celsius": 400, "log10_per_second": {"r²SCAN+rVV10": 2.8, "HSE06-D3(BJ)": 3.6, "rev-vdW-DF2": 1.7, "RPBE": -0.7}, "spread_in_decades": 1.9}, {"celsius": 600, "log10_per_second": {"r²SCAN+rVV10": 2.8, "HSE06-D3(BJ)": 3.5, "rev-vdW-DF2": 2.0, "RPBE": 0.2}, "spread_in_decades": 1.5}, {"celsius": 800, "log10_per_second": {"r²SCAN+rVV10": 2.9, "HSE06-D3(BJ)": 3.4, "rev-vdW-DF2": 2.3, "RPBE": 0.7}, "spread_in_decades": 1.1}, {"celsius": 1000, "log10_per_second": {"r²SCAN+rVV10": 3.0, "HSE06-D3(BJ)": 3.4, "rev-vdW-DF2": 2.4, "RPBE": 1.2}, "spread_in_decades": 1.0}]}, {"of": "From intermediate 1 over the saddle. The molecule can desorb instead, so this doesn't rank gases by how readily they react.", "rates": [{"celsius": 400, "log10_per_second": {"r²SCAN+rVV10": 9.4, "HSE06-D3(BJ)": 9.2, "rev-vdW-DF2": 9.2, "RPBE": null}, "spread_in_decades": 0.2}, {"celsius": 600, "log10_per_second": {"r²SCAN+rVV10": 10.0, "HSE06-D3(BJ)": 9.9, "rev-vdW-DF2": 9.9, "RPBE": null}, "spread_in_decades": 0.1}, {"celsius": 800, "log10_per_second": {"r²SCAN+rVV10": 10.4, "HSE06-D3(BJ)": 10.3, "rev-vdW-DF2": 10.3, "RPBE": null}, "spread_in_decades": 0.1}, {"celsius": 1000, "log10_per_second": {"r²SCAN+rVV10": 10.7, "HSE06-D3(BJ)": 10.6, "rev-vdW-DF2": null, "RPBE": null}}]}, {"of": "Backwards from the path's end over the saddle.", "rates": [{"celsius": 400, "log10_per_second": {"r²SCAN+rVV10": -3.2, "HSE06-D3(BJ)": -2.9, "rev-vdW-DF2": -2.0, "RPBE": -1.9}, "spread_in_decades": 1.2}, {"celsius": 600, "log10_per_second": {"r²SCAN+rVV10": 0.5, "HSE06-D3(BJ)": 0.7, "rev-vdW-DF2": 1.4, "RPBE": 1.5}, "spread_in_decades": 0.9}, {"celsius": 800, "log10_per_second": {"r²SCAN+rVV10": 2.8, "HSE06-D3(BJ)": 3.0, "rev-vdW-DF2": 3.6, "RPBE": 3.6}, "spread_in_decades": 0.8}, {"celsius": 1000, "log10_per_second": {"r²SCAN+rVV10": 4.4, "HSE06-D3(BJ)": 4.5, "rev-vdW-DF2": 5.0, "RPBE": 5.1}, "spread_in_decades": 0.6}]}]}, "notes": ["Where two minima follow each other on the path, the saddle between them wasn't located. They can differ in conformation or in bonding.", "HSE06-D3(BJ)'s values are less sure, since the program warned of the surface before the step, intermediate 1, the saddle and the path's end (dispersion reference change, gap may close)."], "states": {"about": "All of these are r²SCAN+rVV10's, unless a key names another method. An atom's number is its place in the cell, and a bonded neighbour is any atom within about 1.3 times the sum of the covalent radii, which at a saddle can be a mere contact. Energies count from the surface before the step, with any arriving gas far away. An imaginary wavenumber is from DFT's curvature along a direction that the optimiser's model gave, so its size is a lower limit. Stiff vibrations are the harmonic ones above 1300 cm⁻¹, of the atoms around the reacting bonds alone. Bader's charges are left out where their basins were doubtful, and on a slab with covalent bonds between like atoms, where their signs can mislead. Löwdin's are on another scale, and are too positive by the electrons that their orbitals miss, as their mean shows. Atoms' moments are Hirshfeld's. A slab's gap and edges are those of the whole thin slab at its k-points, surface states and underside included, so they aren't the material's own. Those points omit Γ, so they can overstate even the slab's gap, and serve only to compare states. Where a molecule has no bound empty level, its LUMO is a state of its box. The dipole is the whole cell's, and is positive where its positive end is on top.", "in_order": [{"state": "the surface before the step", "is": "a minimum", "bonded_neighbours_Å": {"Si11": "Si12 2.37, Si27 2.41, Sb23 2.64", "Si12": "Si28 2.31, Si24 2.33, Si11 2.37"}, "loewdin_charges_e": {"Si11": -0.12, "Si12": 0.15, "mean of all atoms": 0.04}, "moments_muB": {"cell": 1.0, "Si12": 0.24, "Si7": 0.13}, "gap_eV": {"r²SCAN+rVV10": 0.2, "HSE06-D3(BJ)": 0.33}, "band_edges_from_the_vacuum_eV": {"r²SCAN+rVV10": {"highest_filled": -4.92, "lowest_empty": -4.73}, "HSE06-D3(BJ)": {"highest_filled": -4.87, "lowest_empty": -4.54}}, "dipole_e_Å": -0.36}, {"state": "the arriving gas", "is": "a molecule of GeH₄", "lengths_Å": {"Ge145–H146": 1.52}, "stiff_vibrations_per_cm": [2165, 2175, 2176, 2176], "bonded_neighbours_Å": {"Ge145": "H146 1.52, H149 1.52, H148 1.52, H147 1.52", "H146": "Ge145 1.52"}, "loewdin_charges_e": {"Ge145": 0.39, "H146": -0.04, "mean of all atoms": 0.04}, "homo_lumo_gap_eV": {"r²SCAN+rVV10": 8.5, "HSE06-D3(BJ)": 8.66}}, {"state": "the path's start", "is": "a minimum", "energy_eV": -0.41, "lengths_Å": {"Ge145–Si11": 4.44, "H146–Si12": 1.79, "Ge145–H146": 1.6}}, {"state": "intermediate 1", "is": "a minimum", "energy_eV": -0.47, "lengths_Å": {"Ge145–Si11": 3.76, "H146–Si12": 1.77, "Ge145–H146": 1.61}, "stiff_vibrations_per_cm": [1751, 2165, 2206, 2222], "bonded_neighbours_Å": {"Si11": "Si27 2.40, Si12 2.42, Sb23 2.63", "Si12": "H146 1.77, Si28 2.34, Si24 2.36, Si11 2.42", "Ge145": "H148 1.51, H147 1.51, H149 1.52, H146 1.61", "H146": "Ge145 1.61, Si12 1.77"}, "loewdin_charges_e": {"Si11": -0.19, "Si12": 0.22, "Ge145": 0.52, "H146": -0.07, "mean of all atoms": 0.04}, "moments_muB": {"cell": 1.0, "Si7": 0.57}, "gap_eV": {"r²SCAN+rVV10": 0.39, "HSE06-D3(BJ)": 0.72}, "dipole_e_Å": 0.06}, {"state": "the saddle", "is": "a saddle", "energy_eV": -0.07, "lengths_Å": {"Ge145–Si11": 2.92, "H146–Si12": 1.59, "Ge145–H146": 1.86}, "angles_deg": {"H146–Ge145–Si11": 74, "Ge145–H146–Si12": 123}, "imaginary_wavenumber_per_cm": 215, "stiff_vibrations_per_cm": [1721, 2088, 2145, 2189], "bonded_neighbours_Å": {"Si11": "Si27 2.38, Si12 2.41, Sb23 2.61, Ge145 2.92", "Si12": "H146 1.59, Si28 2.35, Si24 2.37, Si11 2.41", "Ge145": "H148 1.52, H147 1.52, H149 1.54, H146 1.86, Si11 2.92", "H146": "Si12 1.59, Ge145 1.86"}, "loewdin_charges_e": {"Si11": -0.18, "Si12": 0.2, "Ge145": 0.5, "H146": -0.05, "mean of all atoms": 0.04}, "moments_muB": {"cell": 1.0, "Si7": 0.57}, "gap_eV": {"r²SCAN+rVV10": 0.4, "HSE06-D3(BJ)": 0.74}, "dipole_e_Å": -0.02}, {"state": "the path's end", "is": "a minimum", "energy_eV": -2.24, "lengths_Å": {"Ge145–Si11": 2.37, "H146–Si12": 1.49, "Ge145–H146": 4.03}, "stiff_vibrations_per_cm": [2117, 2140, 2150, 2157], "bonded_neighbours_Å": {"Si11": "Si27 2.35, Si12 2.40, Ge145 2.37, Sb23 2.58", "Si12": "H146 1.49, Si28 2.36, Si24 2.37, Si11 2.40", "Ge145": "H148 1.52, H149 1.52, H147 1.53, Si11 2.37", "H146": "Si12 1.49"}, "loewdin_charges_e": {"Si11": 0.05, "Si12": 0.15, "Ge145": 0.27, "H146": -0.04, "mean of all atoms": 0.04}, "moments_muB": {"cell": 1.0, "Si7": 0.56}, "gap_eV": {"r²SCAN+rVV10": 0.42, "HSE06-D3(BJ)": 0.77}, "dipole_e_Å": -0.27}]}, "structures": {"about": "Positions in Å of the reacting groups and the atoms that hold them, with the vacuum along +z. The slab is periodic in its plane, so two bonded atoms may be printed a cell apart. The minima and saddles are r²SCAN+rVV10's.", "the path's start": "Si11 8.39 7.89 15.49; Si12 10.68 7.73 14.69; Sb23 7.74 5.88 13.91; Si24 11.43 5.69 13.79; Si27 7.82 9.52 13.81; Si28 11.44 9.73 13.76; Ge145 12.38 8.28 17.42; H146 11.50 7.58 16.27; H147 11.37 8.99 18.29; H148 13.05 7.09 18.08; H149 13.34 9.20 16.69", "the saddle": "Si11 8.43 7.86 15.32; Si12 10.76 7.70 14.76; Sb23 7.77 5.77 13.91; Si24 11.42 5.64 13.81; Si27 7.81 9.56 13.79; Si28 11.44 9.72 13.77; Ge145 10.10 7.68 17.71; H146 11.26 7.72 16.27; H147 9.34 8.91 18.17; H148 9.45 6.32 17.92; H149 11.47 7.69 18.39", "the path's end": "Si11 8.52 7.86 15.12; Si12 10.92 7.71 14.99; Sb23 7.76 5.72 13.88; Si24 11.42 5.69 13.84; Si27 7.81 9.61 13.74; Si28 11.43 9.68 13.80; Ge145 7.51 7.85 17.27; H146 11.43 7.71 16.39; H147 5.99 7.91 17.08; H148 7.88 6.59 18.03; H149 7.95 9.08 18.05"}, "notes_on_the_results": {"doubts": ["The program warned of the lowest product in HSE06-D3(BJ) (dispersion reference change).", "One of the potential's lowest adsorbed complexes reacted as DFT relaxed it, by this step or another, so there may be a way with no barrier, or a deeper well before the saddle."]}, "run_times": ["relaxations with the learned potential PET-MAD and D3(BJ) (144 atoms): 49 s on 8 vCPUs (Intel Xeon).", "r²SCAN+rVV10 relaxation in our DFT code, with the learned potential PET-MAD choosing the steps, 4 runs (144 to 149 atoms): 283 to 1,141 s each on 16 vCPUs (AMD EPYC, AMD EPYC 9755).", "r²SCAN+rVV10 single point in our DFT code, with a search for lower electronic states, 8 runs (144 to 149 atoms): 181 to 416 s each on 16 vCPUs (AMD EPYC, AMD EPYC 9755).", "search for the step's paths with the learned potential PET-MAD and D3(BJ), 2 runs (149 to 163 atoms): 1,574 to 2,856 s each on 16 vCPUs (AMD EPYC, Intel Xeon).", "r²SCAN+rVV10 relaxation of a molecule in our DFT code, with the learned potential PET-MAD choosing the steps (5 atoms): 18 s on 8 vCPUs (AMD EPYC).", "r²SCAN+rVV10 single point of a molecule in our DFT code, with a search for lower electronic states (5 atoms): 19 s on 8 vCPUs (AMD EPYC).", "r²SCAN+rVV10 search for saddles and their ends in our DFT code, with the learned potential PET-MAD choosing the steps (149 atoms): 38,998 s on 16 vCPUs (AMD EPYC).", "rev-vdW-DF2 single point in our DFT code, with a search for lower electronic states, 2 runs (144 to 149 atoms): 187 to 249 s each on 16 vCPUs (AMD EPYC, AMD EPYC 9755).", "RPBE single point in our DFT code, with a search for lower electronic states, 2 runs (144 to 149 atoms): 153 to 199 s each on 16 vCPUs (AMD EPYC, AMD EPYC 9755).", "HSE06-D3(BJ) single point in our DFT code, with a search for lower electronic states (149 atoms): 21 s on one H100.", "rev-vdW-DF2 single point of a molecule in our DFT code, with a search for lower electronic states (5 atoms): 11 s on 8 vCPUs (AMD EPYC).", "RPBE single point of a molecule in our DFT code, with a search for lower electronic states (5 atoms): 6 s on 8 vCPUs (AMD EPYC).", "HSE06-D3(BJ) single point of a molecule in our DFT code, with a search for lower electronic states (5 atoms): 16 s on 8 vCPUs (AMD EPYC).", "HSE06-D3(BJ) single point in our DFT code, with a search for lower electronic states (144 atoms): 25 s on one H200.", "rev-vdW-DF2 single points on 3 structures in our DFT code, with a search for lower electronic states (149 atoms): 663 s on 16 vCPUs (Intel Xeon).", "RPBE single points on 3 structures in our DFT code, with a search for lower electronic states (149 atoms): 357 s on 16 vCPUs (Intel Xeon).", "HSE06-D3(BJ) single points on 3 structures in our DFT code, with a search for lower electronic states (149 atoms): 55 s on one H200.", "r²SCAN+rVV10 force constants by finite differences in our DFT code, 4 runs (144 to 149 atoms): 1,230 to 3,033 s each on 16 vCPUs (AMD EPYC, Intel Xeon).", "r²SCAN+rVV10 force constants by finite differences in our DFT code (5 atoms): 53 s on 8 vCPUs (AMD EPYC)."]}